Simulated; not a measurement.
{"formula": "Ag2ScInS4", "space_group": "I-4", "property": "spin–orbit splittings at the band edges", "method": {"name": "r²SCAN with spin–orbit coupling", "program": "dft", "known_error": "In our tests on 11 semiconductors with no atom heavier than tellurium, r²SCAN's split-off energies were typically 5% under the measured ones (in Carrier and Wei, arXiv:cond-mat/0403409), while its gaps are usually too narrow, and its spin splittings have had only one test against measurement (Sakano et al., arXiv:1205.3005)."}, "notes": ["The bands, and so the gap, were made self-consistent with spin–orbit coupling, with no atom moved.", "Coordinates of k are in the reciprocal axes of the conventional cell.", "The remaining notes are on the crystal's structure and ground state.", "r²SCAN puts Cu's and Ag's filled d levels too high, so such a compound's gap is typically 0.6 to 1.1 eV too narrow, and can close."], "structure": {"cell": {"a": 5.837, "c": 11.459}, "sites": [["Ag", "2a", 0, 0, 0], ["Ag", "2c", 0, 0.5, 0.25], ["Sc", "2b", 0, 0, 0.5], ["In", "2d", 0, 0.5, 0.75], ["S", "8g", 0.2352, 0.2489, 0.6241]], "relaxed_in": "r²SCAN", "starting_structure": "a calculated one from the Alexandria database"}, "values": {"r²SCAN_gap_without_the_coupling_eV": 1.93, "r²SCAN_gap_with_the_coupling_eV": 1.91, "valence_top_at": "near k = (0.35, 0.02, 0)", "conduction_bottom_at": "Γ", "valence_spin_splitting_meV": 17, "conduction_spin_splitting_meV": 0, "conduction_spin_splitting_coefficient_α_eV_Å": "under 0.05"}, "ground_state": {"method": "r²SCAN", "program": "dft", "energy_above_hull_meV_per_atom": 75, "magnetic_order": "none"}, "notes_on_the_results": {"notes": ["Without the coupling, neither edge is a threefold level that lies clear of the other bands, so no split-off energy is given.", "Spins at the valence edge: the band's two branches lie 17 meV apart. The edge is a valley away from the k-points at which time reversal makes them meet, so it has no linear coefficient.", "Spins at the conduction edge: the band's two branches lie within 1 meV of each other. Near Γ they have no splitting that is linear in k, or one with a coefficient under 0.05 eV Å. The fit gives about 0.007, which is too small to be resolved here."]}, "run_times": {"this_property": ["r²SCAN+SOC single point with band energies (8 atoms, 4×4×4 k-mesh, with a search for the band edges over many further k-points): 18 s on 16 vCPUs (AMD EPYC)."]}}